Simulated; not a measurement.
{"formula": "C10H14O4Pd", "space_group": "P2_1/c", "property": "spin–orbit splittings at the band edges", "method": {"name": "r²SCAN with spin–orbit coupling", "program": "dft", "known_error": "In our tests on 11 semiconductors with no atom heavier than tellurium, r²SCAN's split-off energies were typically 5% under the measured ones (in Carrier and Wei, arXiv:cond-mat/0403409), while its gaps are usually too narrow, and its spin splittings have had only one test against measurement (Sakano et al., arXiv:1205.3005)."}, "notes": ["The bands, and so the gap, were made self-consistent with spin–orbit coupling, with no atom moved.", "The crystal has an inversion, which with time reversal keeps every level twofold, so no band's spins are split.", "Coordinates of k are in the reciprocal axes of the conventional cell.", "The remaining notes are on the crystal's structure and ground state.", "In a crystal of molecules, the gap in r²SCAN+rVV10 was typically 35 to 45% narrower than by G₀W₀ in our tests."], "structure": {"cell": {"a": 9.61, "b": 5.382, "c": 12.665, "beta": 129.17}, "sites": [["Pd", "2a", 0, 0, 0], ["H", "4e", 0.0552, 0.1592, 0.7152], ["H", "4e", 0.2903, 0.5043, 0.8759], ["H", "4e", 0.2629, 0.7411, 0.9581], ["H", "4e", 0.3749, 0.1934, 0.7574], ["H", "4e", 0.4101, 0.013, 0.5544], ["H", "4e", 0.3821, 0.0764, 0.8908], ["H", "4e", 0.4902, 0.5883, 0.3378], ["C", "4e", 0.0427, 0.5111, 0.1642], ["C", "4e", 0.1315, 0.101, 0.4328], ["C", "4e", 0.2014, 0.6125, 0.2], ["C", "4e", 0.2837, 0.542, 0.9576], ["C", "4e", 0.3738, 0.0226, 0.8038], ["O", "4e", 0.177, 0.2023, 0.0044], ["O", "4e", 0.2148, 0.6917, 0.6501]], "relaxed_in": "r²SCAN+rVV10", "starting_structure": "a measured one from the Crystallography Open Database"}, "values": {"r²SCAN_gap_without_the_coupling_eV": 2.53, "r²SCAN_gap_with_the_coupling_eV": 2.52, "valence_top_at": "near k = (0.21, 0.5, −0.25)", "conduction_bottom_at": "near k = (0.5, 0.33, 0)", "valence_spin_splitting_meV": 0, "valence_spin_splitting_coefficient_α_eV_Å": 0, "conduction_spin_splitting_meV": 0, "conduction_spin_splitting_coefficient_α_eV_Å": 0}, "ground_state": {"method": "r²SCAN+rVV10", "program": "dft", "energy_above_hull_meV_per_atom": 179, "magnetic_order": "none"}, "notes_on_the_results": {"notes": ["Without the coupling, neither edge is a threefold level that lies clear of the other bands, so no split-off energy is given.", "The remaining notes are on the crystal's structure and ground state.", "Its volume ends 5% smaller and its cell's c ends 7% shorter than in the measured structure from which it began. The calculation leaves out thermal and zero-point expansion."]}, "run_times": {"this_property": ["r²SCAN single point, 2 runs (58 atoms): 8 s (24 k-points) and 13 s (80 k-points) on 16 vCPUs (AMD EPYC).", "r²SCAN single point with band energies, 4 runs (58 atoms, 24 k-points): from 7 s (bands at 6 k-points) to 13 s (bands at 41 k-points) on 16 vCPUs (AMD EPYC), summing to 41 s.", "r²SCAN+SOC single point with band energies (58 atoms, 24 k-points, with a search for the band edges over many further k-points): 23 s on 16 vCPUs (AMD EPYC).", "Together these used 23 vCPU-minutes."]}}